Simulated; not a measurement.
{"material": "A free film of polar orthorhombic (Pca2₁) ZrO2 with (111) faces, 5 layers of cations thick, at its crystal's own lattice, with 1 × (O replaced by 2 F) on each face of the cell", "series": ["A free film of polar orthorhombic (Pca2₁) ZrO2 with (111) faces, 5 layers of cations thick, at its crystal's own lattice, with both faces ended alike. What changes is the ending.", "A free film of a compound in the phase polar orthorhombic (Pca2₁) with (111) faces, 5 layers of cations thick, at its crystal's own lattice, with 1 × (O replaced by 2 F) on each face of the cell. What changes is the compound.", "A free film of ZrO2 with faces that come from the fluorite cube's {111}, 5 layers of cations thick, at its crystal's own lattice, with 1 × (O replaced by 2 F) on each face of the cell. What changes is the phase and its face.", "A free film of polar orthorhombic (Pca2₁) ZrO2 with (111) faces, 5 layers of cations thick, at its crystal's own lattice, with n × (O replaced by 2 F) on each face of the cell. What changes is the number n."], "method": "Plane-wave PAW DFT in VASP 6.6.1, with static nuclei and a 600 eV cutoff, on a neutral periodic film of Zr20O38F4 with 14 Å of vacuum and a dipole correction. It was cut from the crystal's r²SCAN+rVV10 structure (indexed on a cell of 5.273, 5.062 and 5.085 Å at 90.0°, 90.0° and 90.0°), with a face of 7.175 × 7.310 Å at 60.8°. Energies are on a 1×2 k-mesh that is shifted off Γ. Levels are on a 2×2 one with Γ, which can miss a band's edge, and so are HSE06's energies, as differences from r²SCAN+rVV10's. One-shot HSE06 is HSE06's energy and levels on r²SCAN+rVV10's orbitals, without self-consistency. There is no vibrational energy, substrate or electrode. The learned potential PET-MAD, with an electrostatic term of ours, relaxed 900 arrangements of a face on 1 cut of the crystal, with the inside held, and then 47 whole films. With its steps, r²SCAN+rVV10 relaxed 2 structures, and this is the lowest that keeps the phase. The others ended -0.31 eV from it. No larger cell was searched, and no other phase unless the film fell into it. Every atom was free, with no symmetry. The other functionals' values are single points on that structure and on its crystal's. By our own marks, a film keeps its phase if at most a twentieth of its middle layers' bonds break, as few are new, and as vectors they lie within 0.35 Å of the crystal's on average. A bond that moves by over 1.2 Å counts as broken.", "known_errors": ["We have no measured energy for this sort of ending.", "The crystals' ionisation energies in HSE06, one-shot or self-consistent, against 9 from photoemission on oxides and GaN: 7% off on average (our mark is 10%), and 3 are too large in size; the changes between them are 71% off (mark 50%), and 24 of 27 go the right way. This missed our marks.", "A search with twice the effort, from another seed, found a lower form, by over 0.02 J/m², in 3 of 34 films with an ending or moved ions that keep their phase. The largest gain was 0.09 J/m², or 8% of their mean surface energy.", "The records give the forms so found, but a film with no such start may have missed as much.", "In PBEsol, Quantum ESPRESSO's energies for each area differ from VASP's by 1.1% on average, in 82 of our bare films.", "On average over the 319 of our bare ZrO2 films that had both, one-shot HSE06 differs from self-consistent HSE06 by 0.2% in the energy for each area, +0.05 eV (+0.6%) in the ionisation energy and +0.12 eV (+2.4%) in the gap."], "doubts": ["Some of these results are doubtful; see the notes after them."], "thickness_at_the_crystal's_density_nm": 1.48, "r²SCAN+rVV10_phase": "Of the 53 bonds that its middle has as cut, it has broken 0, and it has made 0 new. As vectors they lie 0.16 Å from the crystal's. The coordination there is 6.4. So it keeps its phase. It is only metastable, as another film that was found lies 0.31 eV a cell (16 meV per cation) lower in r²SCAN+rVV10, at the same lattice. Of the 53 bonds that that one's middle has as cut, it has broken 0, and it has made 7 new. As vectors they lie 0.47 Å from the crystal's. The coordination there is 6.6. So it has left its phase, as it was cut. Of the compound's crystals that we calculated, each turned and strained to fit, the nearest to its middle is tetragonal (P4₂/nmc), with the atoms a root-mean-square 0.04 Å off, and the next is cubic P-43m (the rhombohedral R3m phase before any strain), at 0.17 Å.", "energies": {"about": "The film's energy over that of its crystal and the gases, for the area of its two faces, so it's their mean. The cell takes up 4 HF and gives off 2 H2O, as free molecules at 0 K.", "excess_energy_J_per_m2": {"r²SCAN+rVV10": 0.726, "r²SCAN": 0.505, "PBEsol": 0.525, "LDA": 0.672, "one-shot HSE06": 0.453, "spread_as_percent_of_the_main_value": 38}, "the_compound's_usual_phase": "monoclinic (P2₁/c)", "the_film's_energy_over_that_phase's_crystal_and_the_gases_meV_per_cation": {"r²SCAN+rVV10": 242.0, "r²SCAN": 194.3, "PBEsol": 202.3, "LDA": 232.0, "one-shot HSE06": 191.8}, "its_own_crystal's_part_of_that_meV_per_cation": {"r²SCAN+rVV10": 34.8, "r²SCAN": 50.0, "PBEsol": 52.3, "LDA": 40.1, "one-shot HSE06": 62.4}, "coverage": "2.19 × (O replaced by 2 F) per nm²", "energy_of_the_change_from_the_bare_film_eV": {"for": "each (O replaced by 2 F)", "r²SCAN+rVV10": -2.466, "r²SCAN": -2.408, "PBEsol": -2.187, "LDA": -2.462, "one-shot HSE06": -2.262, "methods_agree_on_the_sign": "yes"}}, "r²SCAN+rVV10_stress": {"about": "The film's stress beyond its crystal's, as the mean of its two faces. It's positive where a face would shrink, and x is along the cell's first axis.", "excess_stress_N_per_m": {"xx": 1.14, "yy": 2.25, "xy": -0.37}}, "r²SCAN+rVV10_polarisation": {"the_crystal's_bound_charge_by_formal_charges": "0.91 e on each face of the cell (32 μC/cm²), positive on the bottom", "cations'_mean_shift_against_the_anions_along_x_y_and_the_normal_A": {"in_the_crystal": [0.205, -0.115, -0.169], "in_the_film's_middle": [0.168, -0.078, -0.052]}, "about_that_shift": "The film's is the crystal's, plus the mean change in each middle cation's offset from the centre of the 8 anions that are its nearest in the unstrained crystal. ", "that_shift_in_the_middle_along_the_crystal's_as_percent_of_it": 62}, "levels_eV": {"the_top's_vacuum_over_the_bottom's": {"r²SCAN+rVV10": 1.26, "r²SCAN": 1.26, "PBEsol": 1.15, "LDA": 1.16}, "about_the_edges": "Against the vacuum beside each face. The film's own edges are its last filled and first empty levels, wherever in the film they lie. The crystal's edges are those of the bulk, placed by the mean potential at the middle layers' cations, so they leave out surface states and confinement.", "the_film's_own_edges": {"r²SCAN+rVV10": {"top": {"ionisation_energy": 8.13, "electron_affinity": 4.65}, "bottom": {"ionisation_energy": 6.88, "electron_affinity": 3.39}, "gap": 3.48}, "one-shot HSE06": {"top": {"ionisation_energy": 8.89, "electron_affinity": 4.18}, "bottom": {"ionisation_energy": 7.63, "electron_affinity": 2.92}, "gap": 4.71}}, "the_crystal's_edges": {"r²SCAN+rVV10": {"top": {"ionisation_energy": 8.76, "electron_affinity": 4.38}, "bottom": {"ionisation_energy": 7.51, "electron_affinity": 3.12}, "gap": 4.39}, "one-shot HSE06": {"top": {"ionisation_energy": 9.51, "electron_affinity": 3.9}, "bottom": {"ionisation_energy": 8.25, "electron_affinity": 2.65}, "gap": 5.6}}, "change_in_the_crystal's_ionisation_energy_from_the_bare_film_as_the_faces'_mean": {"r²SCAN+rVV10": 0.69, "one-shot HSE06": 0.69, "methods_agree_on_the_sign": "yes"}}, "r²SCAN+rVV10_structure": {"about": "Coordinations are Hoppe's effective ones, with their weighted bond lengths. An anion's charge is Bader's, with its hydrogens'. A face's anions are those down to 1.2 Å under its outer layer of cations.", "space_group_within_0.05_A": "P1", "its_cut_leaves_two_like_faces": false, "the_crystal": {"coordination": 6.8, "bond_A": 2.148, "bader_charge_e": 2.68, "anions": ["4 O on 3 cations at 2.12 Å, -1.33 e", "4 O on 4 cations at 2.19 Å, -1.35 e"]}, "layers_of_cations_from_the_top": {"coordination": [5.5, 6.4, 6.4, 6.6, 5.8], "bond_A": [2.104, 2.132, 2.134, 2.139, 2.111], "bader_charge_e": [2.68, 2.68, 2.68, 2.68, 2.68]}, "spacings_between_them_A": [3.008, 2.999, 2.997, 2.933], "their_changes_from_the_crystal's_percent": [1.4, 1.1, 1.0, -1.1], "each_face's_anions_and_any_foreign_ones_inside": {"top": ["1 F on 1 cation at 1.90 Å, -0.68 e", "1 F on 2 cations at 2.20 Å, -0.78 e", "1 O on 2 cations at 2.00 Å, -1.26 e", "4 O on 3 cations at 2.15 Å, -1.32 e", "2 O on 4 cations at 2.22 Å, -1.35 e"], "bottom": ["1 F on 1 cation at 1.92 Å, -0.70 e", "1 F on 2 cations at 2.18 Å, -0.78 e", "5 O on 3 cations at 2.15 Å, -1.32 e", "2 O on 4 cations at 2.18 Å, -1.35 e"]}, "cell_A": [[7.175, 0.0, 0.0], [3.572, 6.378, 0.0], [0.0, 0.0, 30.0]], "fractional_positions": {"F": "0.9156 0.5386 0.7672; 0.2986 0.2487 0.7343; 0.1409 0.9948 0.2645; 0.5438 0.7397 0.2328", "O": "0.7597 0.9170 0.7166; 0.7835 0.3107 0.7148; 0.3046 0.8562 0.7134; 0.1554 0.6200 0.6914; 0.6719 0.6608 0.6719; 0.1212 0.2084 0.6648; 0.5265 0.2491 0.6597; 0.9465 0.9573 0.6314; 0.4126 0.6164 0.6207; 0.4679 0.9828 0.6183; 0.9750 0.5476 0.6121; 0.8029 0.3303 0.5910; 0.3284 0.3428 0.5724; 0.7782 0.8797 0.5627; 0.1937 0.9420 0.5607; 0.5949 0.6415 0.5312; 0.0632 0.3137 0.5207; 0.1310 0.6737 0.5187; 0.6347 0.2319 0.5163; 0.4633 0.0167 0.4906; 0.9857 0.0317 0.4737; 0.4351 0.5605 0.4614; 0.8551 0.6282 0.4608; 0.2531 0.3278 0.4314; 0.7272 0.9965 0.4215; 0.7908 0.3613 0.4187; 0.2946 0.9110 0.4176; 0.1226 0.7015 0.3819; 0.6446 0.7193 0.3745; 0.1046 0.2395 0.3642; 0.5089 0.3085 0.3606; 0.9077 0.0348 0.3354; 0.3909 0.6804 0.3200; 0.9508 0.5791 0.3197; 0.4435 0.0356 0.3186; 0.7820 0.3784 0.2835; 0.2941 0.3897 0.2736; 0.7828 0.9149 0.2695", "Zr": "0.9691 0.4909 0.7051; 0.9772 0.9964 0.6971; 0.4710 0.0055 0.6899; 0.4771 0.5277 0.6889; 0.6598 0.6736 0.5975; 0.6408 0.1704 0.5967; 0.1359 0.2137 0.5962; 0.1293 0.7020 0.5897; 0.3132 0.3588 0.4982; 0.3048 0.8520 0.4969; 0.7953 0.8990 0.4941; 0.7871 0.3893 0.4910; 0.9740 0.0483 0.4010; 0.9634 0.5356 0.3970; 0.4612 0.5810 0.3924; 0.4501 0.0675 0.3902; 0.0877 0.7592 0.3036; 0.1168 0.2596 0.2969; 0.6155 0.2157 0.2957; 0.6354 0.7238 0.2933"}}, "notes_on_the_results": {"doubts": ["By formal charges, the crystal's polarisation and any moved ions leave over 11 μC/cm² on each face. So its energy and stress include those of the field and the changed polarisation throughout it, and aren't its faces' own.", "No barrier towards the lower film was calculated, so this one may only rest on a shoulder on the way there."]}, "run_times": ["a crystal's r²SCAN+rVV10 relaxation in VASP, with steps from PET-MAD, 10 runs (12 to 24 atoms): 274 to 1,537 s each on 16 vCPUs (AMD EPYC, Intel Xeon).", "a search of the faces with the learned potential PET-MAD, 5 runs (60 to 62 atoms): 288 to 628 s each on 16 vCPUs (AMD EPYC, Intel Xeon).", "a film's r²SCAN+rVV10 relaxation in VASP, with steps from PET-MAD, 5 runs (60 to 62 atoms): 636 to 2,165 s each on 16 vCPUs (AMD EPYC, Intel Xeon).", "relaxations with the learned potential PET-MAD, 2 runs (60 to 62 atoms): 59 to 103 s each on 8 vCPUs (AMD EPYC, Intel Xeon).", "a film's single points in VASP, in r²SCAN+rVV10, r²SCAN, PBEsol and the LDA, with Bader's charges by critic2, 2 runs (60 to 62 atoms): 1,272 to 2,123 s each on 16 vCPUs (AMD EPYC, Intel Xeon).", "a film's one-shot HSE06 single point in VASP, after one in r²SCAN+rVV10, 2 runs (60 to 62 atoms): 1,203 to 1,467 s each on 16 vCPUs (AMD EPYC).", "a crystal's single points in VASP, in r²SCAN+rVV10, r²SCAN, PBEsol and the LDA, with Bader's charges by critic2 (12 atoms): 209 s on 8 vCPUs (Intel Xeon).", "a crystal's one-shot HSE06 single point in VASP, after one in r²SCAN+rVV10, 3 runs (12 atoms): 171 to 297 s each on 8 vCPUs (AMD EPYC).", "a crystal's single points in VASP, in r²SCAN+rVV10, r²SCAN, PBEsol and the LDA, with Bader's charges by critic2, 2 runs (12 atoms): 179 to 240 s each on 16 vCPUs (AMD EPYC).", "a crystal's r²SCAN+rVV10 relaxation in VASP, with steps from PET-MAD, 2 runs (12 atoms): 330 to 446 s each on 8 vCPUs (Intel Xeon).", "a molecule's r²SCAN+rVV10 relaxation in VASP, and its single points in the other functionals, 2 runs (2 to 3 atoms): 457 to 496 s each on 16 vCPUs (AMD EPYC)."]}